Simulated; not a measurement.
{"formula": "TiCu3", "space_group": "Pmmn", "property": "optical response and colour of a metal", "method": {"name": "r²SCAN", "program": "dft", "known_error": "In our tests on 21 metals, its reflectance near 633 nm missed the measured one by 4 percentage points in the median, but by 19 to 28 in copper, TiN and AuAl₂, and in an earlier test by 38 in VN."}, "notes": ["The spectrum is that of independent particles, without local fields or spin–orbit coupling. The free electrons' damping isn't calculated, but taken as 0.1 eV. The transitions between bands are smeared by 0.1 eV, and their lifetimes, which would smooth peaks and dips, are left out.", "A reflectance is a flat surface's at normal incidence, and the colour is that of its mirror reflection in daylight. They and ε are means over polarisations. The film is free-standing and has that mean ε, and the sunlight is AM1.5G. The sphere is far smaller than the wavelength, and a value for a range is a mean over photon energy.", "r²SCAN puts the filled d bands of Cu too high, so any transitions from them begin too low, in a true metal by some tenths of an eV.", "The lowest plasmon is taken as the first energy at which ε₁ rises through zero with an ε₂ under 2, or under 5 if that zero is sharp. The strongest peak of energy loss can lie far higher."], "values": {"unscreened_plasma_energy_of_free_electrons_eV": 3.81, "least_unscreened_plasma_energy_over_polarisations_eV": 3.16, "polarisation_of_plasmon_and_onset": "along b", "lowest_plasmon_eV": 6.41, "interband_onset_eV": null, "reflectance_percent": {"450 nm": 45, "550 nm": 49, "633 nm": 53, "650 nm": 54}, "permittivity_at_633_nm": {"ε1": 0.54, "ε2": 21}, "interband_ε2": {"0.5 eV": 54, "0.75 eV": 39, "1 eV": 28, "1.25 eV": 24, "1.5 eV": 23, "2 eV": 20, "3 eV": 13, "5 eV": 8.0}, "colour_CIELAB": {"L*": 76, "a*": 2, "b*": 5, "C*": 5}, "sunlight_absorbed_by_an_opaque_piece_percent": 44, "daylight_through_a_10_nm_film_percent": 26, "width_of_hyperbolic_range_eV": 0.0, "absorption_of_a_small_sphere_in_water_um2_per_um3": {"400 to 700 nm": 15, "700 to 1350 nm": 5.3}, "mean_interband_ε2_from_800_to_2500_nm": 32}, "structure": {"origin_choice": 2, "cell": {"a": 4.273, "b": 5.374, "c": 4.389}, "sites": [["Ti", "2a", 0.25, 0.25, 0.1598], ["Cu", "2b", 0.25, 0.75, 0.182], ["Cu", "4e", 0.25, 0.5035, 0.6667]], "relaxed_in": "r²SCAN", "starting_structure": "a calculated one from the Materials Project"}, "ground_state": {"method": "r²SCAN", "program": "dft", "energy_above_hull_meV_per_atom": 7, "magnetic_order": "none"}, "notes_on_the_results": {"notes": ["The free electrons' plasma energy is 3.81 eV (3.4 along a, 4.7 along b and 3.2 along c). The plasmon is given for light polarised along b, where the crystal conducts best. That polarisation's ε₁ first rises through zero at 2.23 eV, but with an ε₂ of 12 that is too damped to count as a plasmon. The lowest zero that is sharp, or has little loss, is the plasmon at 6.41 eV. By axis, the lowest plasmons are: none under 8 eV (a zero at 0.74 eV is too damped) along a, 6.41 eV (a zero at 2.23 eV is too damped) along b and none under 8 eV (a zero at 0.59 eV is too damped) along c.", "Up to 8 eV, the mean ε₂ of the transitions between bands has local peaks of 22 at 3.7 eV and 6.4 at 6.8 eV. For light polarised along b, the ε₂ of the transitions between bands is already over 1 at 0.3 eV, the lowest energy that is looked at, so no onset is given. A clear window, in which it stays under 1 just above the plasmon, is looked for only where the plasmon lies under 5 eV.", "At 633 nm, by axis, ε is 0.91 + 23i along a, −0.40 + 14i along b and 1.1 + 26i along c. Depending on the polarisation, it reflects 55% along a, 48% along b and 57% along c, a contrast of 9 points.", "Between 0.5 and 5 eV, a small sphere of it in water absorbs with its most prominent peak at 3.08 eV, where its cross-section for each volume is 20 μm² per μm³ and ε is 2.3 + 11i for the polarisation that absorbs most. By 5 eV that cross-section has risen further, to 63. The sphere's plasmon needs ε₁ near −3.5 and a small ε₂.", "From 0.59 eV to 2.23 eV, ε₁ is negative for one polarisation and positive for another, and that is the widest of several such stretches. But to count as hyperbolic it has to be larger in size than ε₂ in both, and no such range is 0.05 eV wide. Within that stretch it comes nearest at 1.16 eV, where ε is 5.1 + 27i along a, −21 + 21i along b and 19 + 27i along c."]}, "run_times": {"this_property": ["r²SCAN single point with independent-particle optics (8 atoms, 588 k-points, 43 empty bands): 26 min on 4 vCPUs (AMD EPYC)."]}}